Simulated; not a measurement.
{"formula": "SrCuTeF", "space_group": "P4/nmm", "property": "Seebeck coefficient against doping and temperature", "of": {"carriers": "electrons"}, "method": {"name": "Boltzmann equation at a constant relaxation time, on r²SCAN's bands with spin–orbit coupling", "program": "The DFT code and BoltzTraP2 26.3.1"}, "notes": ["BoltzTraP2 interpolated the bands from 159 k-points that symmetry leaves distinct, and misses further points near the edges by about 1 meV.", "Each mass is that of one parabolic band with as many electrons and the same conductivity or Seebeck coefficient.", "The values without an axis are for grains of all orientations side by side.", "While one sign of carrier conducts, the coefficient depends on how the relaxation time changes with energy, and not on its length. The second set of values has scattering in proportion to the density of states, which in doped crystals missed measurements by more, nearly always falling short, and sometimes had the wrong sign.", "Doping only moves the Fermi level in the static crystal's bands, which is crude at 10²¹ per cm³. Phonon drag and polarons are left out, and whether the crystal can be so doped or so heated isn't calculated.", "The remaining notes are on the crystal's structure and ground state.", "r²SCAN puts Cu's and Ag's filled d levels too high, so such a compound's gap is typically 0.6 to 1.1 eV too narrow, and can close.", "With spin–orbit coupling a gap in r²SCAN is usually too narrow, so it needn't be nearer the real one than the gap without."], "caution": "Some of these results are doubtful; see the notes after them.", "structure": {"origin_choice": 2, "cell": {"a": 4.24, "c": 9.206}, "sites": [["Sr", "2c", 0.25, 0.25, 0.3542], ["Cu", "2a", 0.75, 0.25, 0], ["Te", "2c", 0.25, 0.25, 0.8262], ["F", "2b", 0.75, 0.25, 0.5]], "relaxed_in": "r²SCAN", "starting_structure": "a calculated one from the Materials Project"}, "values": {"net_doping_per_cm3": [1e+18, 1e+19, 1e+20, 1e+21], "seebeck_coefficient_microvolt_per_K": {"300 K": [-385, -196, -61, null], "600 K": [-478, -283, -117, null], "900 K": [-540, -345, -170, -98]}, "seebeck_coefficient_with_scattering_by_density_of_states_microvolt_per_K": {"300 K": [-333, -151, -29, null], "600 K": [-420, -227, -65, null], "900 K": [-472, -276, -99, 5]}, "seebeck_coefficient_by_axis_microvolt_per_K": {"a": {"300 K": [-384, -196, -62, null], "600 K": [-478, -284, -119, null], "900 K": [-542, -346, -172, -94]}, "c": {"300 K": [-387, -198, -53, null], "600 K": [-470, -274, -97, null], "900 K": [-523, -327, -148, -154]}}, "conductivity_over_relaxation_time_1e18_per_ohm_m_s": {"300 K": [0.08, 0.79, 7.0, null], "600 K": [0.074, 0.73, 6.6, null], "900 K": [0.068, 0.67, 6.2, 45]}, "conductivity_over_relaxation_time_by_axis_1e18_per_ohm_m_s": {"a": {"300 K": [0.11, 1.1, 9.5, null], "600 K": [0.1, 1.0, 9.1, null], "900 K": [0.093, 0.92, 8.6, 62]}, "c": {"300 K": [0.021, 0.21, 1.8, null], "600 K": [0.019, 0.19, 1.6, null], "900 K": [0.017, 0.16, 1.4, 8.8]}}, "undoped_seebeck_coefficient_microvolt_per_K": {"900 K": -402}, "undoped_seebeck_coefficient_with_scattering_by_density_of_states_microvolt_per_K": {"900 K": -823}, "undoped_seebeck_coefficient_by_axis_microvolt_per_K": {"a": {"900 K": -362}, "c": {"900 K": -1047}}, "undoped_conductivity_over_relaxation_time_1e18_per_ohm_m_s": {"900 K": 0.00017}, "undoped_conductivity_over_relaxation_time_by_axis_1e18_per_ohm_m_s": {"a": {"900 K": 0.00024}, "c": {"900 K": 2.9e-05}}, "undoped_carriers_of_each_sign_per_cm3": {"900 K": 1700000000000000.0}, "fermi_level_above_the_conduction_band_bottom_eV": {"300 K": [-0.05, 0.02, 0.17, null], "600 K": [-0.16, -0.03, 0.15, null], "900 K": [-0.29, -0.11, 0.12, 0.5]}, "conductivity_mass_in_electron_masses": {"300 K": [0.35, 0.36, 0.4, null], "600 K": [0.38, 0.39, 0.43, null], "900 K": [0.42, 0.42, 0.46, 0.63]}, "seebeck_mass_in_electron_masses": {"300 K": [0.43, 0.43, 0.45, null], "600 K": [0.44, 0.44, 0.47, null], "900 K": [0.48, 0.48, 0.53, 1.2]}, "highest_power_factor_over_relaxation_time_1e10_W_per_m_K2_s": {"300 K": 3.8, "600 K": 18, "900 K": 43}, "doping_at_that_power_factor_per_cm3": {"300 K": 8e+20, "600 K": 8e+20, "900 K": 1e+21}, "seebeck_coefficient_at_that_power_factor_microvolt_per_K": {"300 K": -32, "600 K": -67, "900 K": -98}, "with_a_coefficient_of_at_least_100_microvolt_per_K": {"highest_power_factor_over_relaxation_time_1e10_W_per_m_K2_s": {"300 K": 3.3, "600 K": 9.1, "900 K": 38}, "doping_at_that_power_factor_per_cm3": {"300 K": 2e+19, "600 K": 8e+19, "900 K": 8e+20}, "seebeck_coefficient_at_that_power_factor_microvolt_per_K": {"300 K": -136, "600 K": -130, "900 K": -100}}, "gap_of_these_bands_eV": 1.69}, "ground_state": {"method": "r²SCAN", "program": "dft", "energy_above_hull_meV_per_atom": 11, "magnetic_order": "none"}, "notes_on_the_results": {"notes": ["The bands have a gap of 1.69 eV, against a gap of 1.84 eV without spin–orbit coupling.", "Within 0.3 eV of their bottom, the conduction bands have minima at Γ (one valley).", "The undoped values hang on the gap, and the coefficient above all on the assumption that electrons and holes have the same relaxation time. At 900 K they hold only for a perfect crystal, since a real one's defects can outnumber so few carriers. At 900 K the coefficient can be tens of μV/K off, since the sums count no state over 18 kT from the Fermi level. At 300 and 600 K the gap is too wide for the sums to give them.", "A null Seebeck coefficient at one doping is where the Fermi level would lie over 0.5 eV beyond the gap, which wasn't calculated.", "The highest power factor is sought among the dopings of 10¹⁷ to 10²¹ per cm³ that give the coefficient the carriers' own sign, and leave the Fermi level within 0.5 eV of the gap. At 300, 600 and 900 K it is still rising at one of those limits. At 300, 600 and 900 K its coefficient is under 100 μV/K in size, so the carriers' own conduction of heat would leave a poor thermoelectric."], "on_the_method": {"known_error": "In our only tests with gaps over 1 eV in r²SCAN, on three oxides and TiCoSb, whose gaps reach 2.2 eV, it fell short of all 14 measured coefficients, typically by a third."}}, "run_times": {"this_property": ["r²SCAN+SOC single point with band energies, 3 runs (8 atoms, 64 k-points): from 14 s (bands at 40 k-points) to 16 s (bands at 67 k-points) on 16 vCPUs (AMD EPYC), summing to 44 s.", "BoltzTraP2, band interpolation and Boltzmann transport (8 atoms, 8 bands, 159 irreducible k-points): 4 s on 4 vCPUs (AMD EPYC).", "BoltzTraP2, band interpolation and search for valleys (8 atoms, 8 bands, 159 irreducible k-points): 3 s on 4 vCPUs (AMD EPYC).", "Together these used 12 vCPU-minutes."]}}